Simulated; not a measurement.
{"formula": "NbNiCu", "space_group": "P-6m2", "property": "orbital make-up of the electronic states", "method": {"name": "r²SCAN, with Löwdin's projections of the states", "program": "our DFT code", "known_error": "In our tests on 61 crystals, our DFT code and VASP agreed within 0.05 eV on a centre and 1 point on a share nine times in ten, but another choice of orbitals often changes a share by 10 to 60% of itself, and typically moves a centre by 0.1 eV, or by 0.3 for an early metal's d and 0.7 for a metal's p."}, "notes": ["Our DFT code projects the states on free atoms' orbitals, made orthogonal by Löwdin's method, and our own script averages over energy, so counts and shares are approximate.", "A shell's centre is the mean energy of the middle 80% of its filled states, over all its element's atoms, and its marks are the means around their 10% and 90% points. Its count includes its share of the bonds, so a formally empty shell has one too.", "Energies are from the Fermi level, and states are counted down to −12 eV, or −17 for Nb 4d. A shell may have gaps between its marks, so its centre is a mean and needn't be a level. Weight in a distant band can pull a mark far out, and the centre too.", "Densities of states are of both spins, and are converged to about 5%, except beside narrow peaks and in dips. Those at the Fermi level are averaged over about 0.1 eV, so beside a steep edge they take in its tail.", "The rest of the states lies in shells that aren't named, such as most elements' outer s, or in no orbital, as between the atoms. Most metals' empty p shells aren't projected on, so their neighbours' counts and shares take in part of that weight."], "values": {"filled_shells": {"Nb 4d": {"electrons_per_atom": 4.5, "centre_eV": -2.41, "lower_mark_eV": -4.9, "upper_mark_eV": -0.3}, "Ni 3d": {"electrons_per_atom": 8.8, "centre_eV": -1.77, "lower_mark_eV": -3.5, "upper_mark_eV": -0.7}, "Cu 3d": {"electrons_per_atom": 9.6, "centre_eV": -3.28, "lower_mark_eV": -4.3, "upper_mark_eV": -1.7}}, "states_at_the_fermi_level_per_eV_per_atom": 0.76, "mean_states_per_eV_per_atom_in_ranges_from_the_fermi_level": {"−1.5 to 0 eV": 1.5, "−0.3 to 0 eV": 0.94, "0 to 0.3 eV": 0.56, "0 to 1.5 eV": 0.41}, "shares_at_the_fermi_level_percent": {"Nb 4d": 45, "Ni 3d": 34, "Cu 3d": 5, "the rest": 16}, "states_at_the_fermi_level_per_eV_per_atom_of_its_element": {"Nb 4d": 1.03, "Ni 3d": 0.77, "Cu 3d": 0.11}}, "structure": {"cell": {"a": 4.174, "c": 2.612}, "sites": [["Nb", "1a", 0, 0, 0], ["Ni", "1d", "1/3", "2/3", 0.5], ["Cu", "1f", "2/3", "1/3", 0.5]], "relaxed_in": "r²SCAN", "starting_structure": "a calculated one from the Alexandria database"}, "ground_state": {"method": "r²SCAN", "program": "our DFT code", "energy_above_hull_meV_per_atom": 50, "magnetic_order": "none"}, "notes_on_the_results": {"notes": ["Within 1.5 eV of the Fermi level the density of states, per eV and atom and averaged over about 0.1 eV, is highest (2.45) at −1.05 eV. It stays above half of that from −2.12 to −0.78 eV, which reaches beyond those 1.5 eV. Within 1.5 eV of the Fermi level it is lowest (0.30) at +0.70 eV."]}, "run_times": {"this_property": ["Our DFT code, r²SCAN single point with density of states (3 atoms, 1,400 k-points, 8,100-point k-mesh for the density of states): 23 s on 4 vCPUs (AMD EPYC)."]}}